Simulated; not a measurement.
{"formula": "HfTiMnFe", "space_group": "P4mm", "property": "electric field gradients and quadrupole couplings", "method": {"name": "r²SCAN", "program": "dft", "known_error": "In our tests on 74 crystals, none a known magnet or with a U, 83 quadrupole couplings lay typically 10% from the measured ones, but small ones can be far off, and in four salts with nearly degenerate d orbitals Fe's Mössbauer splittings were mostly 1.6 to 3 times too large."}, "notes": ["The gradients are for atoms at rest. Vzz is the tensor's principal value of largest size. A coupling is the size of eQVzz/h, for the isotope's tabulated quadrupole moment Q (Stone, IAEA, INDC(NDS)-0833, 2021).", "Spin–orbit coupling is left out, which can move the gradients at and beside Hf. In our tests it moved some heavy elements' by next to nothing, and Bi's in Bi₂Se₃ by over half.", "The gradients are those of the magnetic state, whose order, uneven filling of the orbitals or slight distortion can give a site a gradient or an asymmetry that the structure's symmetry forbids. Where it makes a site's atoms differ, the largest is given. An NQR line leaves out the hyperfine field of that order, which would split it.", "The remaining notes are on the crystal's structure and ground state.", "r²SCAN puts the magnetic metals Cr, Fe and Co too low in energy beside many of their compounds, so one that has been made can seem unstable, most of all where that element is among its competing phases.", "r²SCAN can give a metal moments that are too large, or that the real one lacks, and can choose the wrong order."], "caution": "Some of these results are doubtful; see the notes after them.", "values": {"sites": {"Hf": {"Vzz_1e21_V_per_m2": -4.94, "asymmetry": 0.0, "isotope": "177Hf", "quadrupole_coupling_size_MHz": 403, "highest_NQR_line_MHz": 86.3}, "Ti": {"Vzz_1e21_V_per_m2": 0.52, "asymmetry": 0.0, "isotope": "49Ti", "quadrupole_coupling_size_MHz": 3.1, "highest_NQR_line_MHz": 0.664}, "Mn": {"Vzz_1e21_V_per_m2": -0.35, "asymmetry": 0.0, "Vzz_axis": "along c (towards a neighbouring Fe)", "isotope": "55Mn", "quadrupole_coupling_size_MHz": 2.75, "highest_NQR_line_MHz": 0.826}, "Fe": {"Vzz_1e21_V_per_m2": 0.27, "asymmetry": 0.0}}}, "structure": {"cell": {"a": 3.113, "c": 6.443}, "sites": [["Hf", "1a", 0, 0, 0], ["Ti", "1a", 0, 0, 0.4715], ["Mn", "1b", 0.5, 0.5, 0.7188], ["Fe", "1b", 0.5, 0.5, 0.2562]], "relaxed_in": "r²SCAN", "starting_structure": "a calculated one from the Alexandria database"}, "ground_state": {"method": "r²SCAN", "program": "dft", "energy_above_hull_meV_per_atom": 85, "magnetic_order": "ferrimagnetic"}, "notes_on_the_results": {"notes": ["At Mn, a coarser mesh of k-points changes the gradient by 11%.", "By Löwdin's projections, Mn's d orbitals hold 5.72 electrons, and dxy + dx²−y² − (dxz + dyz)/2 − dz² is −0.04, with z along the axis of Vzz. These counts move charge from anions to cations, so they compare only between sites with like neighbours, and to about 0.03 electron. A positive imbalance makes Vzz more positive, but uneven p orbitals, which aren't counted, often outweigh it.", "At Hf, Ti and Fe, a coarser mesh of k-points may change the gradient by up to a quarter, or by 0.04 × 10²¹ V/m² where it is small."]}, "run_times": {"this_property": ["r²SCAN single point with electric field gradients, 2 runs (4 atoms, spin-polarised): 48 s (6,084 k-points) and 2.7 min (15,552 k-points) on 16 vCPUs (AMD EPYC).", "r²SCAN single point (4 atoms, 3,150 k-points, spin-polarised): 2.5 min on 4 vCPUs (Intel Xeon).", "Together these used 66 vCPU-minutes."]}}